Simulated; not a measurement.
{"material": "amorphous SiO₂/largely crystalline HfO₂ with an oxide layer of 50% Ba and 50% W", "family": "dipole layers between amorphous silica and largely crystalline hafnia", "design": {"dopant": "Ba", "codopant": "W", "share": 50}, "added_cations_1e14_per_cm2": {"Ba": 3.63, "W": 3.63}, "method": "Learned potentials made this structure. NEP89 quenched the two films, and PET-MAD relaxed them, and then, with every mass set to 25 u, melted the middle of the stack at 5000 K, held it at 3200 K for 4.5 ps, cooled it to 1400 K in 9 ps and then to 100 K, and relaxed it. r²SCAN at 500 eV (PAW, Γ point, dipole correction) then relaxed it for up to 12 steps, towards 0.12 eV/Å. Atoms tagged 0 stayed where the potentials put them, and those tagged 2 moved as one body. The undoped stacks' and crystalline oxides' values were calculated beforehand in the DFT code, with the same PAW files. A threshold shift is the vacuum step of a blank, which is the same stack with a layer of HfO₂, less this stack's.", "check_against_measurements": "This method missed its check: for six elements, differences between mean shifts were 0.32 V off, where 0.25 was allowed and predicting no change gives 0.44. That supports a large change's direction, and not its size. The other quantities are unchecked. No measured shift was compared for Ba. No measured shift was compared for W.", "limits": "There is no silicon channel, gate metal or fixed charge, and the layer was put at the interface by hand. The potentials have no explicit long-range electrostatics. PET-MAD's energies favour large dipoles more than r²SCAN's do, so it probably exaggerates differences between layers. The slab's free faces can set its gap. The melt's height is fixed by an assumed volume for each oxide, which the added thickness mostly repeats.", "note": "This is one small glass. Its step scatters from glass to glass by 0.6 to 1.2 V, depending on the layer, so only the mean of many is a prediction. A state's shares are as the DFT code divides it among the atoms, and another division would give other shares.", "zero_of_the_shifts": "The blank only adds HfO₂ to HfO₂, which should shift nothing, yet its vacuum step lies 0.26 ± 0.05 V from that of the stack with no layer, for an unknown cause. So the zero of these shifts is unsure by about that much, and those from the blank were mostly more negative than the measured ones.", "threshold_shift_of_all_cells_V": {"mean": -0.804, "standard_error": 0.086, "cells": 128, "mean_from_the_stack_with_no_layer": -0.54}, "r2SCAN": {"vacuum_step_hafnia_less_silica_eV": -1.243, "slab_gap_eV": 2.984, "highest_filled_state_shares": {"Si": 0.05, "O": 0.91, "Hf": 0.0, "W": 0.0, "Ba": 0.04}, "lowest_empty_state_shares": {"Si": 0.0, "O": 0.39, "Hf": 0.04, "W": 0.56, "Ba": 0.01}, "threshold_shift_V": -0.384, "largest_force_left_eV_per_angstrom": 0.294, "dopants": {"Ba": {"effective_coordination_number": 5.84, "oxygen_bond_angstrom": 2.757, "share_of_its_oxygens_on_Si": 0.23, "share_of_its_oxygens_on_Hf": 0.41}, "W": {"effective_coordination_number": 4.56, "oxygen_bond_angstrom": 1.839, "share_of_its_oxygens_on_Si": 0.06, "share_of_its_oxygens_on_Hf": 0.5}}, "Si_O_Si_bridges": 46, "oxygens_on_one_Si": 4, "O_O_bonds": 0}, "structure_from_the_learned_potentials": {"cell_angstrom": [10.5, 10.5, 30.0], "elements": "Si Si O O Si O O Si O Si Si Si O O O O Si Si O O O O Si O O O O O Si O Si O O O O O Si O Si O Si O O O O O O O O O Si O Si Si Si Si O Si O O O O O Si Si O O O O O O Si O O O O O O Hf O O O O O Hf O O Hf O Hf O O Hf O O O Hf Hf O Hf Hf O O Hf O O O O Hf Hf O Hf Hf Hf O O O O Hf O O O O O O O Hf O Hf Hf O O Hf O O O O Hf Hf Hf O Hf O O O W O O O O W O Ba O O O Ba O O O O O Ba Ba O W W O", "tags": "100111101110010111010010101001011010100111000111111010001110000100111010112212212112222221111121121222211212222121211112221111112122212121211122111111111111111111111111", "positions_angstrom": [[5.925, 5.566, 11.96], [10.06, 7.42, 6.206], [2.42, 7.739, 7.344], [3.751, 7.87, 9.59], [8.753, 8.247, 12.823], [0.589, 3.421, 9.37], [5.956, 6.506, 9.128], [6.4, 3.985, 6.752], [3.609, 2.592, 12.062], [10.437, 1.28, 12.305], [8.261, 0.429, 11.851], [7.18, 6.887, 5.899], [9.618, 8.591, 7.258], [1.196, 0.477, 12.941], [2.889, 2.609, 8.268], [0.643, 9.326, 9.588], [0.635, 3.888, 10.919], [7.139, 5.35, 9.242], [6.654, 5.325, 5.81], [9.824, 4.753, 11.271], [2.307, 5.9, 5.548], [6.117, 7.909, 5.169], [3.527, 3.99, 11.373], [0.992, 3.598, 6.742], [4.217, 4.159, 9.886], [8.722, 7.001, 5.34], [8.448, 6.939, 11.859], [6.251, 1.048, 8.316], [8.091, 9.01, 7.622], [2.028, 4.64, 11.236], [3.432, 8.661, 8.194], [2.225, 0.613, 10.546], [10.181, 8.765, 12.212], [0.709, 1.144, 8.19], [4.395, 5.089, 12.25], [4.889, 4.062, 7.322], [9.393, 6.206, 10.764], [2.571, 5.163, 8.023], [4.986, 8.916, 5.794], [0.293, 6.973, 10.481], [1.542, 0.096, 9.142], [7.764, 9.485, 12.357], [0.806, 8.001, 5.302], [0.138, 6.085, 6.966], [6.625, 2.439, 6.171], [8.975, 1.277, 13.139], [7.081, 0.941, 10.848], [6.762, 4.802, 10.779], [9.684, 0.6, 11.011], [8.573, 6.076, 9.384], [5.316, 7.715, 10.041], [2.778, 10.134, 8.187], [0.653, 8.461, 10.96], [1.266, 2.675, 8.077], [3.678, 4.028, 8.388], [6.469, 0.862, 6.691], [5.596, 7.163, 11.579], [2.44, 10.369, 12.004], [6.586, 5.306, 13.44], [7.447, 4.266, 7.951], [7.717, 10.283, 6.635], [4.834, 8.659, 7.4], [3.55, 8.438, 5.107], [6.693, 0.03, 9.554], [1.484, 5.181, 6.797], [7.299, 7.582, 7.385], [0.509, 2.718, 12.006], [7.988, 9.636, 9.096], [8.708, 7.95, 14.348], [5.354, 0.035, 5.766], [5.714, 9.303, 9.985], [2.321, 7.546, 5.729], [5.69, 8.945, 18.019], [6.491, 6.57, 15.892], [3.65, 4.409, 24.842], [6.095, 7.903, 24.889], [0.048, 2.652, 19.036], [6.414, 6.151, 23.077], [7.531, 0.903, 23.357], [10.253, 0.866, 20.81], [3.694, 6.148, 22.881], [6.086, 3.216, 15.436], [2.528, 7.918, 21.228], [8.948, 9.651, 22.88], [7.532, 4.402, 23.363], [8.902, 7.903, 24.838], [3.648, 0.904, 24.832], [2.283, 7.9, 23.359], [6.09, 0.899, 24.882], [1.262, 4.461, 19.516], [4.67, 0.617, 19.786], [7.742, 1.534, 16.897], [9.001, 9.705, 20.736], [0.068, 6.179, 19.201], [8.896, 0.905, 24.834], [5.114, 8.082, 20.866], [1.305, 7.788, 19.5], [10.196, 6.151, 24.466], [7.78, 2.908, 19.056], [2.283, 4.402, 23.363], [4.948, 9.649, 24.461], [6.413, 2.653, 23.075], [1.168, 9.652, 23.079], [6.574, 4.575, 19.54], [6.78, 4.441, 17.309], [6.094, 4.398, 24.893], [8.613, 4.817, 15.406], [8.942, 2.656, 22.881], [4.945, 6.15, 24.469], [2.28, 0.903, 23.362], [3.693, 2.659, 22.883], [9.219, 6.194, 20.767], [7.535, 7.901, 23.363], [4.026, 2.63, 20.619], [1.164, 6.15, 23.072], [8.175, 9.135, 19.052], [5.076, 4.353, 20.974], [5.36, 6.196, 19.247], [9.01, 2.595, 20.644], [8.9, 4.409, 24.839], [3.696, 9.649, 22.877], [1.163, 2.652, 23.072], [2.564, 0.885, 21.194], [1.205, 7.873, 17.368], [5.303, 2.985, 18.878], [2.556, 4.433, 21.217], [1.294, 1.138, 19.535], [7.763, 7.898, 21.27], [10.195, 9.65, 24.468], [3.967, 6.131, 20.754], [0.845, 7.899, 24.889], [0.839, 0.903, 24.89], [4.945, 2.652, 24.468], [7.776, 4.444, 21.206], [0.843, 4.399, 24.889], [7.894, 6.23, 19.216], [3.652, 7.902, 24.831], [3.834, 9.583, 20.846], [10.194, 2.652, 24.466], [6.622, 7.875, 19.467], [2.099, 0.868, 17.618], [4.36, 10.276, 17.858], [6.419, 9.65, 23.069], [8.942, 6.153, 22.88], [3.717, 10.242, 12.928], [6.876, 4.986, 15.29], [2.583, 2.794, 19.329], [7.793, 0.898, 21.234], [1.584, 3.457, 14.832], [2.577, 6.141, 19.324], [2.044, 4.94, 15.712], [10.259, 4.352, 20.902], [10.09, 2.366, 16.288], [0.247, 10.112, 15.891], [3.794, 5.069, 15.611], [1.422, 6.39, 14.908], [3.817, 1.914, 14.361], [2.096, 8.75, 11.684], [2.964, 9.216, 19.028], [5.042, 1.378, 16.845], [10.308, 8.042, 20.864], [0.518, 9.8, 18.807], [3.548, 7.739, 13.814], [9.128, 7.381, 16.628], [1.29, 4.585, 17.333], [6.402, 2.567, 17.32], [1.477, 9.653, 17.026], [3.158, 9.509, 16.222]]}, "structure_after_r2SCAN": {"cell_angstrom": [10.5, 10.5, 30.0], "elements": "Si Si O O Si O O Si O Si Si Si O O O O Si Si O O O O Si O O O O O Si O Si O O O O O Si O Si O Si O O O O O O O O O Si O Si Si Si Si O Si O O O O O Si Si O O O O O O Si O O O O O O Hf O O O O O Hf O O Hf O Hf O O Hf O O O Hf Hf O Hf Hf O O Hf O O O O Hf Hf O Hf Hf Hf O O O O Hf O O O O O O O Hf O Hf Hf O O Hf O O O O Hf Hf Hf O Hf O O O W O O O O W O Ba O O O Ba O O O O O Ba Ba O W W O", "tags": "100111101110010111010010101001011010100111000111111010001110000100111010112212212112222221111121121222211212222121211112221111112122212121211122111111111111111111111111", "positions_angstrom": [[5.968, 5.524, 11.93], [10.06, 7.42, 6.206], [2.42, 7.739, 7.344], [3.764, 7.85, 9.572], [8.774, 8.308, 12.693], [0.608, 3.425, 9.378], [6.012, 6.517, 9.123], [6.4, 3.985, 6.752], [3.54, 2.519, 11.855], [10.48, 1.308, 12.247], [8.312, 0.49, 11.748], [7.18, 6.887, 5.899], [9.618, 8.591, 7.258], [1.232, 0.521, 12.895], [2.889, 2.609, 8.268], [0.68, 9.316, 9.594], [0.67, 3.926, 10.917], [7.198, 5.362, 9.226], [6.654, 5.325, 5.81], [9.866, 4.804, 11.255], [2.307, 5.9, 5.548], [6.117, 7.909, 5.169], [3.541, 3.976, 11.306], [0.992, 3.598, 6.742], [4.258, 4.217, 9.855], [8.722, 7.001, 5.34], [8.486, 7.014, 11.726], [6.251, 1.048, 8.316], [8.091, 9.01, 7.622], [2.069, 4.677, 11.212], [3.432, 8.661, 8.194], [2.218, 0.662, 10.505], [10.242, 8.808, 12.195], [0.709, 1.144, 8.19], [4.514, 4.886, 12.279], [4.889, 4.062, 7.322], [9.471, 6.249, 10.698], [2.571, 5.163, 8.023], [4.986, 8.916, 5.794], [0.394, 6.992, 10.494], [1.543, 0.099, 9.133], [7.796, 9.537, 12.196], [0.806, 8.001, 5.302], [0.138, 6.085, 6.966], [6.625, 2.439, 6.171], [8.999, 1.301, 13.057], [7.095, 1.006, 10.796], [6.828, 4.795, 10.747], [9.736, 0.666, 10.924], [8.649, 6.07, 9.321], [5.323, 7.7, 10.026], [2.778, 10.134, 8.187], [0.761, 8.48, 10.986], [1.266, 2.675, 8.077], [3.678, 4.028, 8.388], [6.469, 0.862, 6.691], [5.552, 7.104, 11.556], [2.502, 10.467, 11.975], [6.696, 5.396, 13.379], [7.447, 4.266, 7.951], [7.717, 10.283, 6.635], [4.834, 8.659, 7.4], [3.55, 8.438, 5.107], [6.681, 0.032, 9.552], [1.484, 5.181, 6.797], [7.299, 7.582, 7.385], [0.512, 2.776, 12.024], [7.974, 9.632, 9.097], [8.583, 8.042, 14.211], [5.354, 0.035, 5.766], [5.714, 9.3, 10.016], [2.321, 7.546, 5.729], [5.565, 9.148, 17.574], [6.286, 6.946, 15.61], [3.507, 4.871, 24.512], [5.952, 8.366, 24.559], [-0.015, 3.138, 18.746], [6.272, 6.614, 22.747], [7.389, 1.366, 23.027], [10.14, 1.306, 20.464], [3.551, 6.61, 22.551], [6.605, 3.334, 15.266], [2.34, 8.364, 20.876], [8.806, 10.113, 22.55], [7.389, 4.865, 23.033], [8.76, 8.366, 24.508], [3.506, 1.366, 24.502], [2.14, 8.363, 23.029], [5.947, 1.361, 24.552], [1.167, 4.916, 19.199], [4.64, 0.891, 19.476], [7.936, 1.705, 16.874], [8.836, 10.17, 20.403], [-0.057, 6.6, 18.84], [8.753, 1.368, 24.504], [4.935, 8.502, 20.543], [1.154, 8.232, 19.117], [10.054, 6.613, 24.136], [7.802, 3.422, 18.69], [2.14, 4.865, 23.033], [4.805, 10.111, 24.131], [6.271, 3.116, 22.745], [1.026, 10.114, 22.749], [6.392, 4.971, 19.254], [6.525, 4.797, 17.11], [5.951, 4.861, 24.563], [8.619, 5.392, 15.496], [8.799, 3.119, 22.551], [4.802, 6.612, 24.139], [2.137, 1.366, 23.031], [3.55, 3.122, 22.552], [9.087, 6.636, 20.428], [7.392, 8.363, 23.032], [4.023, 2.906, 20.258], [1.021, 6.613, 22.742], [7.94, 9.616, 18.751], [4.855, 4.732, 20.63], [5.213, 6.59, 18.966], [8.942, 3.061, 20.341], [8.758, 4.871, 24.509], [3.553, 10.111, 22.546], [1.02, 3.114, 22.742], [2.471, 1.301, 20.85], [1.066, 8.365, 16.992], [5.378, 3.198, 18.701], [2.314, 5.032, 20.905], [1.171, 1.584, 19.189], [7.618, 8.35, 20.949], [10.052, 10.113, 24.138], [3.778, 6.542, 20.429], [0.702, 8.361, 24.559], [0.696, 1.366, 24.56], [4.802, 3.114, 24.138], [7.621, 4.88, 20.888], [0.7, 4.862, 24.559], [7.743, 6.666, 18.898], [3.509, 8.364, 24.501], [3.637, 9.985, 20.534], [10.051, 3.114, 24.136], [6.457, 8.264, 19.194], [1.729, 1.432, 17.192], [4.346, 10.561, 17.557], [6.276, 10.112, 22.739], [8.799, 6.616, 22.55], [3.831, 10.425, 12.838], [6.89, 5.338, 15.27], [2.541, 3.212, 19.071], [7.668, 1.385, 20.892], [1.881, 3.708, 14.549], [2.466, 6.629, 18.93], [2.459, 5.083, 15.511], [10.116, 4.822, 20.584], [10.152, 2.877, 15.897], [0.099, 10.505, 15.508], [4.215, 4.854, 15.586], [2.179, 6.607, 14.671], [4.217, 2.199, 14.125], [2.193, 8.835, 11.69], [2.785, 9.732, 18.662], [5.217, 1.627, 16.669], [10.14, 8.495, 20.465], [0.357, 10.247, 18.437], [4.156, 8.125, 13.872], [8.87, 8.086, 16.548], [1.466, 4.89, 17.024], [6.598, 2.793, 17.126], [1.342, 10.148, 16.658], [3.081, 10.056, 15.933]]}, "run_times": ["melt and quench of 2 cells with the learned potential PET-MAD, 64 runs (168 atoms): 2,217 to 6,016 s each on 4 vCPUs (AMD EPYC, Intel Xeon).", "r²SCAN relaxation, 128 runs (168 atoms): 144 to 1,282 s each on 16 vCPUs (AMD EPYC, Intel Xeon).", "HSE06 single point, 4 runs (168 atoms): 447 to 1,241 s each on 16 vCPUs (AMD EPYC, Intel Xeon)."]}